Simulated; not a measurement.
{"series": "Cl on the dangling bonds in a stack of SiO₂ on relaxed Si₀.₇₅Ge₀.₂₅(001)", "what_changes": "the site", "about": "These values are gathered from the members' own records, and the series may have further members that aren't given here. A pair of members is compared in the methods that have both. The methods disagree on it if two put it in opposite orders, each by more than any stated margin, and it's otherwise too close to tell if one is within that margin. Signs are counted likewise. A percentage is null where the mean size is within the margin. Agreement between methods doesn't show that they're right.", "quantities": [{"quantity": "the binding energy against the free atoms or radicals, in eV, with the Fermi level at mid-gap in Si₀.₇₅Ge₀.₂₅", "methods_and_checks": ["Plane-wave PAW DFT, with waves that fade out about a cutoff of 510 eV and end at 561, the one k-point (¼, ¼, ¼) and 0.01 eV of Gaussian smearing. The meta-GGA r²SCAN and the screened hybrid HSE06 each relaxed all the atoms, at a fixed lattice. The learned potential PET-MAD proposed the forms. Each defect is in its lowest held charge, and a group such as OH is whole unless a note says otherwise. A layer's band edges are calculated apart, in the same functional on a k-mesh, and lined up by the potential at its inner atoms. They are the bulk material's, and lack a thin layer's confinement, though a monolayer's are those of the lone sheet. A crystal's have r²SCAN's shift from spin–orbit coupling, which nothing else has, and a glass's lie in the tails of its bands. Against 10 measured activation energies of H₂'s reaction with dangling bonds and of the H's loss, with zero-point terms, HSE06 was 0.35 eV off on average (16% of their size). That missed our marks, but beat predicting no change between like cases. The others' mean misses were: HISS 0.36 eV (17%), r²SCAN 0.39 eV (18%). At the Si and Ge of a channel, its barriers counted from H₂ in the gas were on average 0.33 eV too low (21%), and its energies to free an H atom 0.48 eV too high (18%). Some of the measured barriers count from H₂ dissolved in the oxide, which could move that first error by 0.1 eV (6%) either way. Those are all in Si, SiGe, SiC or SiO₂, and no other material's, passivant's or step's energy was checked. r²SCAN's anharmonic X–H stretches were on average 2.6% from 12 measured ones, some of them on free surfaces. That failed our check, as it did no better between like cases than predicting no change. Against 10 measured levels of dangling bonds at Si and SiC under SiO₂, HSE06 was 0.58 eV off on average (28% of the gap). That failed our check, as it did no better between like cases than predicting no change. On Si its +1/0 levels were on average 0.31 eV too low (28%), and its 0/−1 levels 0.13 eV too high (12%). On SiC those of a C adatom over a second-layer C, which may not be the measured centre, were 2.01 eV too high (62%). Against 46 measured levels of main-group defects in bulk crystals, placed in the middle of such stacks' channels, HSE06 gave a value for 43, and was 0.13 eV off on average (7% of the gap). That missed our marks, but beat predicting no change between like cases. Against 24 measured levels of transition metals placed likewise, HSE06 was 0.18 eV off on average (13% of the gap). That passed our check. Against 9 measured levels in insulators, which are less surely assigned, HSE06 gave a value for 7, and was 0.54 eV off on average (8% of the insulator's calculated gap), mostly too low. That missed our marks, but beat predicting no change between like cases. Against 36 measured valence offsets at insulators, HSE06 was 0.73 eV off on average (36% of their size), mostly too low. That missed our marks, but beat predicting no change between like cases. HSE06's isotropic hyperfine couplings were a median of 22% from 9 measured ones. That missed our marks, but beat predicting no change between like cases. On SiO₂ on relaxed Si₀.₇₅Ge₀.₂₅(001): The alloy's order has two planes of pure Si and two of half Ge in turn, which a trend with depth will follow."], "members": [{"member": "a dangling bond on Ge, backed by three Si, at H109, 0.6 Å into the Si₀.₇₅Ge₀.₂₅ from interface 2, relaxed Si₀.₇₅Ge₀.₂₅(001) under SiO₂", "note": "At mid-gap HSE06 has the charge −1 when bare, and 0 with the passivant. The stack was built round an H atom at this site, so a larger passivant may have less room than one that was there as the insulator grew.", "HSE06": 2.89, "HISS": 3.14, "r²SCAN": 2.98}, {"member": "a dangling bond on Ge, backed by two Si and one Ge, at H106, 0.9 Å into the Si₀.₇₅Ge₀.₂₅ from interface 1, relaxed Si₀.₇₅Ge₀.₂₅(001) under SiO₂", "note": "At mid-gap HSE06 has the charge −1 when bare, and 0 with the passivant. The stack was built round an H atom at this site, so a larger passivant may have less room than one that was there as the insulator grew. Bare: In r²SCAN the search found a lower electronic state for charge +1, whose energy is given without a relaxation of its own.", "HSE06": 3.26, "HISS": 3.35, "r²SCAN": 3.36}], "agreement": {"margin": 0.05, "all methods": {"on_each_member's_sign": {"agree": 2, "disagree": 0}, "on_each_pair's_order": {"agree": 1, "disagree": 0}}, "HISS against HSE06": {"on_each_member's_sign": {"agree": 2, "disagree": 0}, "on_each_pair's_order": {"agree": 1, "disagree": 0}, "mean_difference": 0.17, "mean_absolute_difference_as_percent_of_the_mean_size": 5.5, "mean_absolute_difference_in_changes_between_members_as_percent_of_their_mean_size": 43.2}, "r²SCAN against HSE06": {"on_each_member's_sign": {"agree": 2, "disagree": 0}, "on_each_pair's_order": {"agree": 1, "disagree": 0}, "mean_difference": 0.095, "mean_absolute_difference_as_percent_of_the_mean_size": 3.1, "mean_absolute_difference_in_changes_between_members_as_percent_of_their_mean_size": 2.7}}}, {"quantity": "the energy that passivation takes up, in eV, with atoms exchanged with their elements and the Fermi level at mid-gap in Si₀.₇₅Ge₀.₂₅", "methods_and_checks": ["Plane-wave PAW DFT, with waves that fade out about a cutoff of 510 eV and end at 561, the one k-point (¼, ¼, ¼) and 0.01 eV of Gaussian smearing. The meta-GGA r²SCAN and the screened hybrid HSE06 each relaxed all the atoms, at a fixed lattice. The learned potential PET-MAD proposed the forms. Each defect is in its lowest held charge, and a group such as OH is whole unless a note says otherwise. A layer's band edges are calculated apart, in the same functional on a k-mesh, and lined up by the potential at its inner atoms. They are the bulk material's, and lack a thin layer's confinement, though a monolayer's are those of the lone sheet. A crystal's have r²SCAN's shift from spin–orbit coupling, which nothing else has, and a glass's lie in the tails of its bands. Against 10 measured activation energies of H₂'s reaction with dangling bonds and of the H's loss, with zero-point terms, HSE06 was 0.35 eV off on average (16% of their size). That missed our marks, but beat predicting no change between like cases. The others' mean misses were: HISS 0.36 eV (17%), r²SCAN 0.39 eV (18%). At the Si and Ge of a channel, its barriers counted from H₂ in the gas were on average 0.33 eV too low (21%), and its energies to free an H atom 0.48 eV too high (18%). Some of the measured barriers count from H₂ dissolved in the oxide, which could move that first error by 0.1 eV (6%) either way. Those are all in Si, SiGe, SiC or SiO₂, and no other material's, passivant's or step's energy was checked. r²SCAN's anharmonic X–H stretches were on average 2.6% from 12 measured ones, some of them on free surfaces. That failed our check, as it did no better between like cases than predicting no change. Against 10 measured levels of dangling bonds at Si and SiC under SiO₂, HSE06 was 0.58 eV off on average (28% of the gap). That failed our check, as it did no better between like cases than predicting no change. On Si its +1/0 levels were on average 0.31 eV too low (28%), and its 0/−1 levels 0.13 eV too high (12%). On SiC those of a C adatom over a second-layer C, which may not be the measured centre, were 2.01 eV too high (62%). Against 46 measured levels of main-group defects in bulk crystals, placed in the middle of such stacks' channels, HSE06 gave a value for 43, and was 0.13 eV off on average (7% of the gap). That missed our marks, but beat predicting no change between like cases. Against 24 measured levels of transition metals placed likewise, HSE06 was 0.18 eV off on average (13% of the gap). That passed our check. Against 9 measured levels in insulators, which are less surely assigned, HSE06 gave a value for 7, and was 0.54 eV off on average (8% of the insulator's calculated gap), mostly too low. That missed our marks, but beat predicting no change between like cases. Against 36 measured valence offsets at insulators, HSE06 was 0.73 eV off on average (36% of their size), mostly too low. That missed our marks, but beat predicting no change between like cases. HSE06's isotropic hyperfine couplings were a median of 22% from 9 measured ones. That missed our marks, but beat predicting no change between like cases. On SiO₂ on relaxed Si₀.₇₅Ge₀.₂₅(001): The alloy's order has two planes of pure Si and two of half Ge in turn, which a trend with depth will follow."], "members": [{"member": "a dangling bond on Ge, backed by three Si, at H109, 0.6 Å into the Si₀.₇₅Ge₀.₂₅ from interface 2, relaxed Si₀.₇₅Ge₀.₂₅(001) under SiO₂", "note": "At mid-gap HSE06 has the charge −1 when bare, and 0 with the passivant. The stack was built round an H atom at this site, so a larger passivant may have less room than one that was there as the insulator grew.", "HSE06": -1.59, "HISS": -1.93, "r²SCAN": -1.69}, {"member": "a dangling bond on Ge, backed by two Si and one Ge, at H106, 0.9 Å into the Si₀.₇₅Ge₀.₂₅ from interface 1, relaxed Si₀.₇₅Ge₀.₂₅(001) under SiO₂", "note": "At mid-gap HSE06 has the charge −1 when bare, and 0 with the passivant. The stack was built round an H atom at this site, so a larger passivant may have less room than one that was there as the insulator grew. Bare: In r²SCAN the search found a lower electronic state for charge +1, whose energy is given without a relaxation of its own.", "HSE06": -1.95, "HISS": -2.14, "r²SCAN": -2.06}], "agreement": {"margin": 0.05, "all methods": {"on_each_member's_sign": {"agree": 2, "disagree": 0}, "on_each_pair's_order": {"agree": 1, "disagree": 0}}, "HISS against HSE06": {"on_each_member's_sign": {"agree": 2, "disagree": 0}, "on_each_pair's_order": {"agree": 1, "disagree": 0}, "mean_difference": -0.265, "mean_absolute_difference_as_percent_of_the_mean_size": 15.0, "mean_absolute_difference_in_changes_between_members_as_percent_of_their_mean_size": 41.7}, "r²SCAN against HSE06": {"on_each_member's_sign": {"agree": 2, "disagree": 0}, "on_each_pair's_order": {"agree": 1, "disagree": 0}, "mean_difference": -0.105, "mean_absolute_difference_as_percent_of_the_mean_size": 5.9, "mean_absolute_difference_in_changes_between_members_as_percent_of_their_mean_size": 2.8}}}]}